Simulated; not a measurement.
{"formula": "Ca6AgGa2", "space_group": "P4_2/mnm", "property": "plasma frequency and Fermi velocity", "method": {"name": "r²SCAN", "program": "The DFT code and BoltzTraP2 26.3.1", "known_error": "In our tests on 28 metals, its plasma frequencies missed the measured ones by 13% in the median and were mostly too high, most of all in the magnets Fe and FeSn, at 1.7 and 2.6 times the measured."}, "notes": ["BoltzTraP2 interpolated the bands from 1870 irreducible k-points. The sums over the Fermi surface are at 300 K, without spin–orbit coupling. The plasma frequency is Drude's, unscreened. All electrons are taken to have one mean free path λ, which isn't calculated. Correlations that make electrons heavier are left out."], "structure": {"cell": {"a": 10.041, "c": 5.247}, "sites": [["Ca", "4f", 0.3817, 0.3817, 0], ["Ca", "8i", 0.0335, 0.301, 0], ["Ag", "2a", 0, 0, 0], ["Ga", "4g", 0.287, 0.713, 0]], "relaxed_in": "r²SCAN", "starting_structure": "a calculated one from the Alexandria database"}, "values": {"plasma_frequency_eV": 1.78, "rms_fermi_velocity_1e5_m_per_s": 3.37, "resistivity_times_mean_free_path_1e-16_ohm_m2": 54.7, "lowest_plasma_frequency_eV": 1.33, "highest_plasma_frequency_eV": 1.96, "resistivity_times_mean_free_path_along_best_axis_1e-16_ohm_m2": 47.2, "resistivity_times_mean_free_path_along_worst_axis_1e-16_ohm_m2": 80.7}, "ground_state": {"method": "r²SCAN", "program": "dft", "energy_above_hull_meV_per_atom": 45, "magnetic_order": "none"}, "notes_on_the_results": {"notes": ["The plasma frequency is 1.96 eV in the ab plane and 1.33 along c, with a root mean square of 1.78. On their own k-mesh, these sums have 0.31 states per eV and atom at the Fermi level.", "The resistivity times λ is 47.2 × 10⁻¹⁶ Ω m² in the ab plane and 80.7 along c, with a harmonic mean of 54.7."]}, "run_times": {"this_property": ["r²SCAN single point with band energies, 12 runs (18 atoms, 80 k-points): from 17 s (bands at 27 k-points) to 2.6 min (bands at 935 k-points) on 16 vCPUs (Intel Xeon), summing to 12 min.", "BoltzTraP2, band interpolation and Boltzmann transport, 6 runs (18 atoms, 10 bands): from 2 s (27 irreducible k-points) to 23 s (1,870 irreducible k-points) on 4 vCPUs (AMD EPYC), summing to 36 s.", "Together these used 3.3 vCPU-hours."]}}